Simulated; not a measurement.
{"formula": "ScI3", "space_group": "R-3", "property": "electric field gradients and quadrupole couplings", "method": {"name": "r²SCAN+rVV10", "program": "dft", "known_error": "In our tests on 74 crystals, 83 quadrupole couplings of various elements lay typically 10% from the measured ones, and within 25% four times in five, though small ones can be far off."}, "notes": ["The gradients are for atoms at rest. Vzz is the tensor's principal value of largest size. A coupling is the size of eQVzz/h, for the isotope's tabulated quadrupole moment Q (Stone, IAEA, INDC(NDS)-0833, 2021).", "Spin–orbit coupling is left out, which can move the gradients at and beside I. In our tests it moved some heavy elements' by next to nothing, and Bi's in Bi₂Se₃ by over half.", "The remaining notes are on the crystal's structure and ground state.", "The gap of a halide in r²SCAN+rVV10 is typically 25 to 35% too narrow, by our tests.", "With spin–orbit coupling a gap in r²SCAN+rVV10 is usually too narrow, so it needn't be nearer the real one than the gap without."], "values": {"sites": {"Sc": {"Vzz_1e21_V_per_m2": -0.25, "asymmetry": 0.0, "isotope": "45Sc", "quadrupole_coupling_size_MHz": 1.33, "highest_NQR_line_MHz": 0.285}, "I": {"Vzz_1e21_V_per_m2": -19.9, "asymmetry": 0.18, "Vzz_axis": "at 89° to its shortest bond (to Sc)", "isotope": "127I", "quadrupole_coupling_size_MHz": 332, "highest_NQR_line_MHz": 98.9}}}, "structure": {"cell": {"a": 7.173, "c": 20.402}, "sites": [["Sc", "6c", 0, 0, 0.1664], ["I", "18f", 0.0007, 0.3459, 0.4182]], "relaxed_in": "r²SCAN+rVV10", "starting_structure": "a calculated one from the Materials Cloud three-dimensional crystals database, as copied in the data set Massive Atomic Diversity"}, "ground_state": {"method": "r²SCAN+rVV10", "program": "dft", "energy_above_hull_meV_per_atom": 0, "magnetic_order": "none"}, "notes_on_the_results": {"notes": ["By Löwdin's projections, I's p orbital along the axis of Vzz holds 1.86 electrons, and the two across it 1.73 each on average. These counts move charge from anions to cations, so they compare only between sites with like neighbours, and to about 0.03 electron. In our tests an imbalance of under 0.2 electron followed the gradient poorly."]}, "run_times": {"this_property": ["r²SCAN+rVV10 single point with electric field gradients (8 atoms, 162 k-points): 22 s on 4 vCPUs (AMD EPYC).", "r²SCAN+rVV10 single point (8 atoms, 162 k-points): 24 s on 4 vCPUs (AMD EPYC).", "Together these used 3.1 vCPU-minutes."]}}